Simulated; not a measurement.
{"material": "RuAl(110) on MgCO₃(10−14) (calcite structure)", "family": "metal films on ceramics with which they would react", "design": {"metal": "RuAl(110)", "substrate": "MgCO3(10-14)"}, "interface": "RuAl(110) on MgCO₃(10−14) (calcite structure)", "metal_structure": "caesium chloride", "model": "A clean film on a clean face, at 0 K. It is strained to a common cell with at least six of its atoms to a layer, and never to a smaller one or a multiple of that, even where the two lattices match, so it usually meets the face at many different sites. The work of adhesion is the work to part them, or twice the metal's surface energy if that is less. The contact angle follows from it by the Young–Dupré equation.", "method": "r²SCAN+rVV10 with PAW at 450 eV, in the DFT code. The learned potential PET-MAD searched for the face's reconstruction and the film's placing, and DFT relaxed the lowest that it found, with the ceramic's lower half held and the film's outer layers rigid. There is no dipole correction. Each material's crystal and surface energy, and an insulator's band edges, were calculated once beforehand, and aren't among this design's timed runs.", "check_against_measurements": {"summary": "This method failed its check. On 45 pairs that would react, changes in the work of adhesion were 1.3 J/m² from those of liquid drops, mostly read at second hand, where 0.45 was allowed and predicting none gives 0.94. Under half of the large changes had the right sign. The drops' works were divided by 0.78, for temperature. A real drop lies on the products of its reaction, while this film lies on the unreacted crystal. The angle was not scored, and the height and any barrier are unchecked.", "properties": {}}, "warnings": ["The film is perfectly ordered, and none of its elements is let gather at a face. Its contact angle is only formal."], "work_of_adhesion_J_per_m2": 0.55, "work_to_part_J_per_m2": 0.55, "work_to_part_before_sides_relax_J_per_m2": 0.72, "work_to_part_by_PET_MAD_J_per_m2": 0.36, "given_back_as_sides_relax_J_per_m2": {"film": 0.06, "ceramic": 0.1}, "contact_angle_degrees": 143, "metal_surface_energy_J_per_m2": 2.7, "ceramic_surface_energy_mean_of_both_faces_J_per_m2": 0.78, "first_layer_above_highest_ceramic_atom_angstrom": 2.27, "first_layer_to_nearest_ceramic_atom": {"Al–O": {"least_angstrom": 2.18, "mean_angstrom": 2.88, "film_atoms": 8, "film_atoms_near_the_least": 2, "near_means_within_angstrom": 0.35}, "Al–Mg": {"least_angstrom": 3.26, "mean_angstrom": 3.39, "film_atoms": 8, "film_atoms_near_the_least": 8, "near_means_within_angstrom": 0.35}, "Al–C": {"least_angstrom": 3.14, "mean_angstrom": 3.39, "film_atoms": 8, "film_atoms_near_the_least": 7, "near_means_within_angstrom": 0.35}, "Ru–O": {"least_angstrom": 2.33, "mean_angstrom": 2.68, "film_atoms": 8, "film_atoms_near_the_least": 4, "near_means_within_angstrom": 0.35}, "Ru–Mg": {"least_angstrom": 3.19, "mean_angstrom": 3.39, "film_atoms": 8, "film_atoms_near_the_least": 6, "near_means_within_angstrom": 0.35}, "Ru–C": {"least_angstrom": 3.13, "mean_angstrom": 3.35, "film_atoms": 8, "film_atoms_near_the_least": 5, "near_means_within_angstrom": 0.35}}, "in_the_top_angstrom_of_a_cell_of_the_bare_face": "4 O, 2 C and 2 Mg", "area_angstrom2": 101.0, "film_principal_strains": [0.0591, -0.0485], "angle_as_laid_between_film_shortest_in_plane_bond_and_face_shortest_repeat_degrees": 21.5, "k_mesh": [3, 2, 1], "electron_barrier_with_HSE06_edges_eV": 2.66, "ceramic_HSE06_gap_on_its_mesh_eV": 7.18, "barrier_range_over_the_middle_atoms_eV": 0.16, "barrier_definition": "The bulk's HSE06 conduction edge, lined up on the electrostatic potential at the slab's middle atoms, less the slab's r²SCAN+rVV10 Fermi level. The range is the span of those atoms' line-ups. That span is between single sites of a thin, relaxed slab, and isn't the mean's error. In 173 test designs the innermost atoms alone moved the mean by at most about 0.25 eV.", "bulk_HSE06_and_r2SCAN_edges_seconds_on_16_CPUs": 46, "crystals": ["MgCO₃ is indexed in R-3c, with a = 4.626 Å, c = 14.847 Å, as DFT relaxed it. It started from the Crystallography Open Database's entry 9000971, which PET-MAD relaxed first.", "RuAl is indexed in Pm-3m, with a = 2.977 Å, as DFT relaxed it. It started from the Crystallography Open Database's entry 1527371, which PET-MAD relaxed first."], "structure_relaxed_by_PET_MAD": {"cell_angstrom": [[-8.627, 0.0, 0.0], [-1.186, -11.713, 0.0], [0.0, 0.0, 29.175]], "elements": ["O", "O", "O", "O", "O", "O", "Mg", "Mg", "Mg", "C", "C", "C", "Mg", "Mg", "Mg", "O", "O", "O", "C", "C", "C", "O", "O", "O", "O", "O", "O", "O", "O", "O", "O", "O", "O", "O", "O", "O", "Mg", "Mg", "Mg", "C", "C", "C", "Mg", "Mg", "Mg", "C", "C", "C", "O", "O", "O", "O", "O", "O", "O", "O", "O", "O", "O", "O", "O", "O", "O", "O", "O", "O", "Mg", "Mg", "Mg", "C", "C", "C", "Mg", "Mg", "Mg", "C", "C", "C", "O", "O", "O", "O", "O", "O", "O", "O", "O", "O", "O", "O", "O", "O", "O", "O", "O", "O", "Mg", "Mg", "Mg", "C", "C", "C", "Mg", "Mg", "Mg", "C", "C", "C", "O", "O", "O", "O", "O", "O", "O", "O", "O", "O", "O", "O", "Al", "Al", "Al", "Al", "Al", "Al", "Al", "Al", "Ru", "Ru", "Ru", "Ru", "Ru", "Ru", "Ru", "Ru", "Al", "Al", "Al", "Al", "Al", "Al", "Al", "Al", "Ru", "Ru", "Ru", "Ru", "Ru", "Ru", "Ru", "Ru", "Al", "Al", "Al", "Al", "Al", "Al", "Al", "Al", "Ru", "Ru", "Ru", "Ru", "Ru", "Ru", "Ru", "Ru", "Al", "Al", "Al", "Al", "Al", "Al", "Al", "Al", "Ru", "Ru", "Ru", "Ru", "Ru", "Ru", "Ru", "Ru"], "positions_angstrom": [[-8.747, -7.448, 5.5], [-6.266, -11.353, 5.5], [-2.6, -3.544, 5.5], [-4.908, -6.702, 5.5], [-2.427, -10.607, 5.5], [-7.388, -2.798, 5.5], [-7.927, -10.555, 6.334], [-4.261, -2.746, 6.334], [-1.781, -6.651, 6.334], [-7.691, -7.577, 6.169], [-5.211, -11.482, 6.169], [-1.545, -3.673, 6.169], [-4.891, -8.545, 6.333], [-1.225, -0.736, 6.333], [-7.371, -4.64, 6.333], [-2.785, -8.493, 6.12], [-7.746, -0.684, 6.12], [-5.265, -4.589, 6.12], [-2.095, -9.597, 6.169], [-7.056, -1.788, 6.169], [-4.575, -5.692, 6.169], [-6.986, -8.671, 6.12], [-3.32, -0.862, 6.12], [-0.839, -4.767, 6.12], [-1.046, -9.633, 6.952], [-6.007, -1.824, 6.952], [-3.526, -5.728, 6.952], [-7.278, -6.612, 6.953], [-4.797, -10.517, 6.953], [-1.131, -2.708, 6.953], [-4.968, -7.862, 8.246], [-1.302, -0.053, 8.246], [-7.448, -3.957, 8.246], [-1.194, -7.012, 8.247], [-7.341, -10.917, 8.247], [-3.675, -3.108, 8.247], [-6.711, -6.986, 8.938], [-4.231, -10.891, 8.938], [-0.565, -3.082, 8.938], [-3.918, -7.964, 8.981], [-0.252, -0.156, 8.981], [-6.398, -4.06, 8.981], [-1.143, -8.962, 8.938], [-6.103, -1.153, 8.938], [-3.623, -5.058, 8.938], [-6.987, -9.923, 8.982], [-3.321, -2.114, 8.982], [-0.841, -6.018, 8.982], [-7.676, -8.84, 8.958], [-4.01, -1.031, 8.958], [-1.53, -4.935, 8.958], [-5.711, -5.144, 8.958], [-3.231, -9.048, 8.958], [-8.191, -1.239, 8.958], [-8.429, -6.115, 9.723], [-5.948, -10.02, 9.723], [-2.282, -2.211, 9.723], [-9.71, -10.888, 9.723], [-6.044, -3.079, 9.723], [-3.564, -6.983, 9.723], [-6.101, -7.356, 10.946], [-3.61, -11.281, 10.97], [-8.575, -3.447, 10.976], [-1.228, -8.24, 10.942], [-6.183, -0.457, 10.964], [-3.699, -4.326, 10.978], [-9.12, -11.262, 11.672], [-5.457, -3.465, 11.661], [-2.982, -7.361, 11.65], [-8.827, -8.341, 11.693], [-5.158, -0.545, 11.719], [-2.675, -4.43, 11.735], [-6.038, -9.322, 11.644], [-2.372, -1.518, 11.678], [-8.53, -5.419, 11.658], [-5.757, -6.386, 11.7], [-3.26, -10.295, 11.706], [-8.229, -2.492, 11.748], [-6.446, -5.3, 11.73], [-3.951, -9.212, 11.713], [-0.295, -1.41, 11.808], [-8.136, -9.424, 11.719], [-4.473, -1.634, 11.784], [-1.986, -5.514, 11.75], [-4.716, -6.494, 12.455], [-2.215, -10.389, 12.456], [-7.185, -2.61, 12.499], [-8.485, -7.352, 12.449], [-5.988, -11.259, 12.449], [-2.335, -3.446, 12.501], [-2.462, -7.716, 13.671], [-8.505, -11.653, 13.714], [-4.902, -3.83, 13.74], [-6.149, -8.672, 13.639], [-2.437, -0.869, 13.784], [-8.646, -4.712, 13.726], [-7.832, -7.721, 14.357], [-5.333, -11.612, 14.356], [-1.687, -3.796, 14.443], [-5.134, -8.71, 14.422], [-1.418, -0.822, 14.565], [-7.601, -4.785, 14.46], [-2.237, -9.599, 14.391], [-7.233, -1.867, 14.411], [-4.782, -5.812, 14.389], [-8.085, -10.688, 14.457], [-4.497, -2.931, 14.544], [-2.028, -6.791, 14.451], [-8.748, -9.588, 14.518], [-5.148, -1.829, 14.702], [-2.673, -5.684, 14.545], [-6.89, -5.846, 14.464], [-4.378, -9.744, 14.469], [-0.735, -1.912, 14.787], [-0.961, -6.996, 15.132], [-7.007, -10.839, 15.128], [-3.418, -3.123, 15.227], [-4.892, -7.693, 15.17], [-2.256, -11.443, 15.111], [-7.269, -3.781, 15.204], [-8.247, -9.25, 17.439], [-12.462, -9.266, 17.425], [-8.491, -12.202, 17.485], [-12.848, -12.181, 17.484], [-8.811, -15.15, 17.328], [-13.071, -15.088, 17.294], [-9.039, -18.071, 17.495], [-13.437, -18.058, 17.475], [-10.208, -7.725, 17.302], [-5.918, -7.815, 17.298], [-10.53, -10.832, 17.27], [-6.202, -10.703, 17.295], [-10.782, -13.655, 17.34], [-6.524, -13.637, 17.372], [-11.097, -16.646, 17.432], [-6.73, -16.551, 17.419], [-10.364, -9.275, 19.401], [-6.045, -9.267, 19.416], [-10.658, -12.198, 19.444], [-6.332, -12.174, 19.438], [-10.947, -15.113, 19.434], [-6.624, -15.101, 19.462], [-11.264, -18.081, 19.483], [-6.94, -18.073, 19.442], [-8.046, -7.812, 19.506], [-12.356, -7.813, 19.492], [-8.369, -10.727, 19.492], [-12.669, -10.722, 19.492], [-8.649, -13.679, 19.493], [-12.958, -13.674, 19.473], [-8.94, -16.574, 19.483], [-13.252, -16.57, 19.476], [-8.201, -9.269, 21.569], [-12.514, -9.269, 21.569], [-8.498, -12.198, 21.569], [-12.811, -12.198, 21.569], [-8.794, -15.126, 21.569], [-13.108, -15.126, 21.569], [-9.091, -18.054, 21.569], [-13.404, -18.054, 21.569], [-10.21, -7.805, 21.57], [-5.896, -7.805, 21.57], [-10.506, -10.733, 21.57], [-6.193, -10.733, 21.57], [-10.802, -13.662, 21.57], [-6.489, -13.662, 21.57], [-11.099, -16.59, 21.57], [-6.786, -16.59, 21.57], [-10.358, -9.269, 23.674], [-6.044, -9.269, 23.674], [-10.654, -12.198, 23.674], [-6.341, -12.198, 23.674], [-10.951, -15.126, 23.674], [-6.637, -15.126, 23.674], [-11.247, -18.054, 23.674], [-6.934, -18.054, 23.674], [-8.053, -7.805, 23.675], [-12.366, -7.805, 23.675], [-8.349, -10.733, 23.675], [-12.663, -10.733, 23.675], [-8.646, -13.662, 23.675], [-12.959, -13.662, 23.675], [-8.942, -16.59, 23.675], [-13.256, -16.59, 23.675]]}, "structure_relaxed_by_DFT": {"cell_angstrom": [[-8.627, 0.0, 0.0], [-1.186, -11.713, 0.0], [0.0, 0.0, 29.175]], "elements": ["O", "O", "O", "O", "O", "O", "Mg", "Mg", "Mg", "C", "C", "C", "Mg", "Mg", "Mg", "O", "O", "O", "C", "C", "C", "O", "O", "O", "O", "O", "O", "O", "O", "O", "O", "O", "O", "O", "O", "O", "Mg", "Mg", "Mg", "C", "C", "C", "Mg", "Mg", "Mg", "C", "C", "C", "O", "O", "O", "O", "O", "O", "O", "O", "O", "O", "O", "O", "O", "O", "O", "O", "O", "O", "Mg", "Mg", "Mg", "C", "C", "C", "Mg", "Mg", "Mg", "C", "C", "C", "O", "O", "O", "O", "O", "O", "O", "O", "O", "O", "O", "O", "O", "O", "O", "O", "O", "O", "Mg", "Mg", "Mg", "C", "C", "C", "Mg", "Mg", "Mg", "C", "C", "C", "O", "O", "O", "O", "O", "O", "O", "O", "O", "O", "O", "O", "Al", "Al", "Al", "Al", "Al", "Al", "Al", "Al", "Ru", "Ru", "Ru", "Ru", "Ru", "Ru", "Ru", "Ru", "Al", "Al", "Al", "Al", "Al", "Al", "Al", "Al", "Ru", "Ru", "Ru", "Ru", "Ru", "Ru", "Ru", "Ru", "Al", "Al", "Al", "Al", "Al", "Al", "Al", "Al", "Ru", "Ru", "Ru", "Ru", "Ru", "Ru", "Ru", "Ru", "Al", "Al", "Al", "Al", "Al", "Al", "Al", "Al", "Ru", "Ru", "Ru", "Ru", "Ru", "Ru", "Ru", "Ru"], "positions_angstrom": [[-8.747, -7.448, 5.5], [-6.266, -11.353, 5.5], [-2.6, -3.544, 5.5], [-4.908, -6.702, 5.5], [-2.427, -10.607, 5.5], [-7.388, -2.798, 5.5], [-7.927, -10.555, 6.334], [-4.261, -2.746, 6.334], [-1.781, -6.651, 6.334], [-7.691, -7.577, 6.169], [-5.211, -11.482, 6.169], [-1.545, -3.673, 6.169], [-4.891, -8.545, 6.333], [-1.225, -0.736, 6.333], [-7.371, -4.64, 6.333], [-2.785, -8.493, 6.12], [-7.746, -0.684, 6.12], [-5.265, -4.589, 6.12], [-2.095, -9.597, 6.169], [-7.056, -1.788, 6.169], [-4.575, -5.692, 6.169], [-6.986, -8.671, 6.12], [-3.32, -0.862, 6.12], [-0.839, -4.767, 6.12], [-1.046, -9.633, 6.952], [-6.007, -1.824, 6.952], [-3.526, -5.728, 6.952], [-7.278, -6.612, 6.953], [-4.797, -10.517, 6.953], [-1.131, -2.708, 6.953], [-4.968, -7.862, 8.246], [-1.302, -0.053, 8.246], [-7.448, -3.957, 8.246], [-1.194, -7.012, 8.247], [-7.341, -10.917, 8.247], [-3.675, -3.108, 8.247], [-6.711, -6.986, 8.938], [-4.231, -10.891, 8.938], [-0.565, -3.082, 8.938], [-3.918, -7.964, 8.981], [-0.252, -0.156, 8.981], [-6.398, -4.06, 8.981], [-1.143, -8.962, 8.938], [-6.103, -1.153, 8.938], [-3.623, -5.058, 8.938], [-6.987, -9.923, 8.982], [-3.321, -2.114, 8.982], [-0.841, -6.018, 8.982], [-7.676, -8.84, 8.958], [-4.01, -1.031, 8.958], [-1.53, -4.935, 8.958], [-5.711, -5.144, 8.958], [-3.231, -9.048, 8.958], [-8.191, -1.239, 8.958], [-8.429, -6.115, 9.723], [-5.948, -10.02, 9.723], [-2.282, -2.211, 9.723], [-9.71, -10.888, 9.723], [-6.044, -3.079, 9.723], [-3.564, -6.983, 9.723], [-6.093, -7.355, 10.915], [-3.606, -11.274, 10.924], [-8.57, -3.449, 10.929], [-1.226, -8.232, 10.908], [-6.179, -0.442, 10.924], [-3.697, -4.326, 10.939], [-9.106, -11.264, 11.695], [-5.442, -3.468, 11.691], [-2.974, -7.356, 11.672], [-8.821, -8.337, 11.663], [-5.146, -0.54, 11.679], [-2.664, -4.427, 11.695], [-6.038, -9.312, 11.667], [-2.371, -1.5, 11.699], [-8.526, -5.404, 11.687], [-5.752, -6.381, 11.677], [-3.258, -10.283, 11.667], [-8.224, -2.482, 11.696], [-6.444, -5.295, 11.682], [-3.952, -9.202, 11.657], [-0.29, -1.398, 11.726], [-8.131, -9.421, 11.666], [-4.461, -1.629, 11.706], [-1.976, -5.513, 11.69], [-4.722, -6.484, 12.436], [-2.22, -10.373, 12.417], [-7.186, -2.591, 12.447], [-8.478, -7.356, 12.42], [-5.976, -11.267, 12.418], [-2.316, -3.448, 12.454], [-2.444, -7.728, 13.619], [-8.496, -11.652, 13.659], [-4.873, -3.847, 13.674], [-6.162, -8.642, 13.601], [-2.443, -0.82, 13.698], [-8.633, -4.698, 13.661], [-7.844, -7.72, 14.367], [-5.341, -11.63, 14.367], [-1.676, -3.802, 14.446], [-5.136, -8.705, 14.377], [-1.395, -0.812, 14.456], [-7.58, -4.777, 14.398], [-2.272, -9.597, 14.382], [-7.236, -1.861, 14.392], [-4.795, -5.797, 14.42], [-8.086, -10.663, 14.389], [-4.476, -2.896, 14.438], [-2.026, -6.768, 14.378], [-8.772, -9.575, 14.426], [-5.152, -1.801, 14.515], [-2.688, -5.667, 14.431], [-6.891, -5.857, 14.412], [-4.391, -9.752, 14.383], [-0.714, -1.907, 14.606], [-0.968, -6.939, 15.07], [-7.011, -10.789, 15.058], [-3.406, -3.037, 15.13], [-4.872, -7.705, 15.132], [-2.235, -11.456, 15.046], [-7.237, -3.776, 15.125], [-8.283, -9.28, 17.458], [-12.436, -9.252, 17.447], [-8.478, -12.206, 17.494], [-12.894, -12.228, 17.49], [-8.884, -15.21, 17.351], [-13.04, -15.085, 17.28], [-8.991, -18.044, 17.507], [-13.499, -18.083, 17.48], [-10.187, -7.678, 17.332], [-5.94, -7.851, 17.321], [-10.565, -10.872, 17.285], [-6.196, -10.715, 17.308], [-10.779, -13.657, 17.369], [-6.564, -13.721, 17.426], [-11.128, -16.701, 17.431], [-6.729, -16.506, 17.428], [-10.372, -9.285, 19.413], [-6.056, -9.281, 19.455], [-10.671, -12.215, 19.476], [-6.341, -12.186, 19.465], [-10.965, -15.135, 19.458], [-6.644, -15.124, 19.532], [-11.278, -18.089, 19.532], [-6.953, -18.081, 19.465], [-8.057, -7.816, 19.502], [-12.367, -7.816, 19.5], [-8.378, -10.746, 19.495], [-12.676, -10.739, 19.486], [-8.664, -13.694, 19.495], [-12.975, -13.697, 19.481], [-8.957, -16.587, 19.499], [-13.268, -16.58, 19.479], [-8.212, -9.281, 21.568], [-12.525, -9.281, 21.568], [-8.509, -12.209, 21.568], [-12.822, -12.209, 21.568], [-8.805, -15.137, 21.568], [-13.118, -15.137, 21.568], [-9.102, -18.066, 21.568], [-13.415, -18.066, 21.568], [-10.22, -7.816, 21.568], [-5.907, -7.816, 21.568], [-10.517, -10.745, 21.568], [-6.204, -10.745, 21.568], [-10.813, -13.673, 21.568], [-6.5, -13.673, 21.568], [-11.11, -16.601, 21.568], [-6.796, -16.601, 21.568], [-10.369, -9.281, 23.673], [-6.055, -9.281, 23.673], [-10.665, -12.209, 23.673], [-6.352, -12.209, 23.673], [-10.962, -15.137, 23.673], [-6.648, -15.137, 23.673], [-11.258, -18.066, 23.673], [-6.945, -18.066, 23.673], [-8.064, -7.816, 23.673], [-12.377, -7.816, 23.673], [-8.36, -10.745, 23.673], [-12.674, -10.745, 23.673], [-8.657, -13.673, 23.673], [-12.97, -13.673, 23.673], [-8.953, -16.601, 23.673], [-13.267, -16.601, 23.673]]}, "notes_on_the_results": {"warnings": ["By PET-MAD's energies of known phases, these two would react, by 0.55 eV an atom. This is their contact before any new phase has grown."]}, "run_times": ["search of a film's placings with PET-MAD (184 atoms): 127 s on 16 vCPUs (AMD EPYC).", "r²SCAN+rVV10 relaxation of a slab, 5 runs (64 to 184 atoms): 69 to 368 s each on 16 vCPUs (AMD EPYC, Intel Xeon).", "r²SCAN+rVV10 levels of a slab (184 atoms): 67 s on 16 vCPUs (AMD EPYC)."]}